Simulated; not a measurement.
{"formula": "KNaFeSi4O10", "space_group": "P-1", "property": "effective masses", "method": {"name": "r²SCAN+U without spin–orbit coupling or phonons, as the bare bands' conductivity masses, averaged over each edge's carriers at 300 K", "program": "The DFT code and BoltzTraP2 26.3.1"}, "notes": ["A carrier's mass is the harmonic mean over directions.", "The distance to the next band is the least at one k-point, among the states within 0.1 eV of the edge.", "A density-of-states mass is that of one band with both spins which would hold as many carriers.", "The moments are held in their order, which a real crystal may have lost at 300 K. Another order, even of nearly the same energy, can halve or double a heavy mass.", "Values are capped at 50 mₑ. A heavier mass is only rough, and the interpolation's noise can make it far too light.", "These masses can depend strongly on the U, and with the same U two codes differed by a quarter in one of our tests. Real carriers in such a crystal may hop as small polarons, which are left out.", "Coordinates of k are in the reciprocal axes of the conventional cell.", "The remaining notes are on the crystal's structure and ground state.", "In our tests on oxides, the gap in r²SCAN with a U missed measured ones by 0.5 eV on average, and was about as often too wide as too narrow.", "r²SCAN+U can choose the wrong magnetic order, or give one to a crystal that really has none."], "caution": "Some of these results are doubtful; see the notes after them.", "structure": {"cell": {"a": 6.99, "b": 8.118, "c": 9.952, "alpha": 104.68, "beta": 101.24, "gamma": 114.37}, "sites": [["K", "2i", 0.1742, 0.3067, 0.0096], ["Na", "2i", 0.2485, 0.7823, 0.4093], ["Fe", "2i", 0.2503, 0.1992, 0.5918], ["Si", "2i", 0.1024, 0.8674, 0.7283], ["Si", "2i", 0.2537, 0.5847, 0.7849], ["Si", "2i", 0.3275, 0.1278, 0.2709], ["Si", "2i", 0.424, 0.8051, 0.1316], ["O", "2i", 0.0853, 0.908, 0.5797], ["O", "2i", 0.0865, 0.6561, 0.7115], ["O", "2i", 0.0946, 0.1296, 0.2079], ["O", "2i", 0.147, 0.355, 0.7173], ["O", "2i", 0.2789, 0.9175, 0.1592], ["O", "2i", 0.2925, 0.648, 0.9618], ["O", "2i", 0.3323, 0.0372, 0.8639], ["O", "2i", 0.3941, 0.1458, 0.4377], ["O", "2i", 0.4371, 0.6981, 0.2427], ["O", "2i", 0.4934, 0.6991, 0.7651]], "relaxed_in": "r²SCAN+U (U = 2.5 eV on Fe)", "starting_structure": "a measured one from the Crystallography Open Database"}, "values": {"electron_mass_mₑ": 0.54, "electron_masses_by_direction_mₑ": {"at 2° from a": 0.52, "at 2° from the normal to the ac plane": 0.54, "at 10° from c": 0.56}, "electron_density_of_states_mass_mₑ": 0.41, "effective_density_of_conduction_states_at_300_K_per_cm3": 6.6e+18, "conduction_bottom_at": "Γ", "distance_to_the_next_conduction_band_of_its_spin_eV": 0.83, "distance_to_the_conduction_bottom_of_the_other_spin_eV": 0.03, "hole_mass_mₑ": "over 50", "hole_masses_by_direction_mₑ": {"at 15° from the normal to the bc plane": "over 50", "at 8° from [011]": "over 50", "at 17° from [01−1]": "over 50"}, "hole_density_of_states_mass_mₑ": 18, "effective_density_of_valence_states_at_300_K_per_cm3": 1.9e+21, "valence_top_at": "zone-boundary point k = (0, 0.5, −0.5)", "distance_to_the_next_valence_band_of_its_spin_eV": 0.2, "distance_to_the_valence_top_of_the_other_spin_eV": 1.21}, "ground_state": {"method": "r²SCAN+U", "program": "dft", "energy_above_hull_meV_per_atom": 0, "magnetic_order": "ferromagnetic", "kind_of_order_is_decided_in_this_method": false}, "notes_on_the_results": {"notes": ["Holes, whose edge lies at the zone-boundary point k = (0, 0.5, −0.5): 1500 mₑ at 15° from the normal to the bc plane, 2400 at 8° from [011] and 67000 at 17° from [01−1], with a harmonic mean of 2700. Their density-of-states mass, that of one band with both spins which would hold as many carriers as all their valleys do, is 17.7 mₑ. At the edge's own wavevector, the next band of its spin lies 0.21 eV lower. Among the states within 0.1 eV of the edge, that vertical distance falls to about 0.20 eV. The other spin's edge lies about 1.21 eV lower.", "HSE06 puts the valence top at Γ, so the holes' masses may differ from these.", "The remaining notes are on the crystal's structure and ground state.", "The lowest calculated mixture of competing phases rests on the fitted energy of Fe, with which that metal's compounds are usually off by 0.1 eV for each of its atoms, and seldom by over 0.3. Alloys and other metal-rich compounds of Fe are left out in r²SCAN+U, and one of them might lower the mixture.", "The magnetic order is undecided, since the lowest states are too close to rank with confidence."], "on_the_method": {"known_error": "We have no test on magnets or on bands as narrow as its holes', whose masses depend strongly on the functional and the U, and whose real carriers often hop as small polarons."}}, "run_times": {"this_property": ["r²SCAN+U single point with band energies, 5 runs (34 atoms, 96 k-points, spin-polarised): from 63 s (bands at 61 k-points) to 2.2 min (bands at 320 k-points) on 16 vCPUs (AMD EPYC), summing to 9.2 min.", "BoltzTraP2, band interpolation and Boltzmann transport (34 atoms, 4 bands, 429 irreducible k-points): 5 s on 4 vCPUs (AMD EPYC).", "Together these used 2.4 vCPU-hours."]}}